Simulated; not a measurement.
{"formula": "SrCu2GeSe4", "space_group": "Ama2", "property": "point defect", "of": {"defect": "Mg on Cu's site"}, "method": {"name": "HSE06 supercell at one k-point, with the atoms held where r²SCAN left them after a search in PBEsol, and corrected for its size", "program": "VASP 6.6.1, with our DFT code for the band gap and the permittivities, and pydefect 0.10.1 for the correction"}, "notes": ["Charges from +1 to −3 were calculated, in a supercell of 48 atoms whose images lie 10.8 Å apart. There, at one mean-value k-point, away from Γ, VASP relaxed 19 defect structures with PBEsol, and then, with r²SCAN, the best at each charge that the defect held. A relaxation stops, often at its first step in the second functional, once it is predicted to gain under 4 meV more in the first or 8 meV in the second, and that gain is counted. One that runs out of steps may have up to 50 meV left. The size correction (after Kumagai and Oba) uses a static permittivity of 11.5 to 12.7 by axis.", "This Mg has its usual valence at a charge of +1, so at −1 the last electrons may be trapped on the host's atoms beside it, or lie in its own 3s shell. Only the nearest neighbours are listed, so longer bonds may be left out.", "The remaining notes are on the crystal's structure and ground state.", "r²SCAN puts Cu's and Ag's filled d levels too high, so such a compound's gap is typically 0.6 to 1.1 eV too narrow, and can close."], "caution": "Some of these results are doubtful; see the notes after them.", "values": {"host_band_gap_eV": 1.7, "stable_charges": [1, -1], "further_charges_may_be_stable": true, "transition_levels": [{"charges": "+1/-1", "above_valence_band_eV": 1.59, "below_conduction_band_eV": 0.11}]}, "structure": {"cell": {"a": 10.763, "b": 10.816, "c": 6.57}, "sites": [["Sr", "4a", 0, 0, 0], ["Cu", "8c", 0.1301, 0.2189, 0.4054], ["Ge", "4b", 0.25, 0.3536, 0.903], ["Se", "4b", 0.25, 0.0522, 0.2451], ["Se", "4b", 0.25, 0.3934, 0.2587], ["Se", "8c", 0.0765, 0.2471, 0.7589]], "relaxed_in": "r²SCAN", "starting_structure": "a calculated one from the Materials Project"}, "ground_state": {"method": "r²SCAN", "program": "our DFT code", "energy_above_hull_meV_per_atom": 12, "magnetic_order": "none"}, "notes_on_the_results": {"notes": ["VASP then ran HSE06 on four of the defect's structures and on the perfect cell, with the atoms held. Those are the states that were stable in r²SCAN or might become so, and the hybrid hasn't tested any other charge. The valence-band top is the perfect cell's highest level, moved by r²SCAN's step from its k-point to the true top, and the gap of 1.7 eV is HSE06's by our DFT code.", "As the Fermi level rises through the gap, the defect's charge goes from +1 to −1. (+1/−1) lies 1.59 eV above the valence-band top and 0.11 eV below the conduction-band bottom. It takes more than one electron at once, but there the charge 0 lies 0.06 eV higher by a hydrogen-like estimate, so near that a negative U isn't shown.", "Counting from the valence-band top, the study from r²SCAN's energies, in the same gap, has (+1/−1) at 1.50 eV.", "At a charge of +1, it has 4 Se at 2.50 to 2.62 Å and 1 Cu at 2.70 Å, where Cu had 4 Se at 2.41 to 2.48 Å and 1 Cu at 2.58 Å. At a charge of −1, it has 4 Se at 2.47 to 2.63 Å and 1 Cu at 2.68 Å, where Cu had 4 Se at 2.41 to 2.48 Å and 1 Cu at 2.58 Å, and lies 0.3 Å off the site.", "The level (+1/−1) lies so near the conduction-band bottom that the charge −1 may not be stable."], "on_the_method": {"known_error": "Twenty donors' levels were 0.13 eV from measured ones on average, but the eight deeper than 0.1 eV were 0.3 off and the worst 1.2."}}, "run_times": {"this_property": ["Our DFT code, r²SCAN single point (16 atoms, 32 k-points): 11 s on 4 vCPUs (Intel Xeon 6975P-C).", "Our DFT code, HSE06 single point with band energies (16 atoms, 63 k-points, bands at 3 k-points): 6.8 min on 16 vCPUs (Intel Xeon).", "Our DFT code, r²SCAN single point with band energies (16 atoms, 63 k-points, bands at 4 k-points): 29 s on 4 vCPUs (Intel Xeon).", "Our DFT code, r²SCAN DFPT Γ-point phonons, permittivity and Born charges with their ground state (16 atoms, 75 k-points, 320-point k-mesh for the density and further k-points of its own for the field's response): 8.2 min on 16 vCPUs (AMD EPYC).", "pydefect, finite-size charge corrections, 24 runs: 2 to 4 s each on 4 vCPUs, summing to 63 s.", "Its runs, timed or not, include those on the perfect crystal, and the semilocal search for the defect's structures."]}}